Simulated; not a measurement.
{"formula": "FePtO4", "space_group": "I4_1md", "property": "relaxed structure and formation energy", "method": {"name": "r²SCAN+U (U = 2.5 eV on Fe)", "program": "our DFT code", "known_error": "On oxides and halides with a U in our tests, it missed measured formation enthalpies by 0.03 eV per atom and volumes by 1% on average. Its competing phases and elements may have used one too. Put on one zero, their energies agreed within 0.13 meV per atom in nine of ten, but about one magnetic run in fifty ended in another state."}, "notes": ["A learned potential took the relaxation's first steps, and DFT finished it. No distortion of lower symmetry was looked for, except any that an order of spins or orbitals brings, so the crystal may be unstable against one.", "The values with spin–orbit coupling rest on a further run, with no atom moved and the spins started along c. All the others leave it out. In our tests on six compounds, our DFT code and VASP differed by 0.01 eV per atom on average in the coupling's effect on the formation energy.", "The hull is built from a list of measured and predicted phases of these elements, in the same method. Most of those were relaxed by a learned potential and then loosely by DFT, which in a few left the potential's cell as it was.", "The energies of the metals with a U, and of O₂, F₂ and Cl₂, each have a shift that is fitted to measured formation enthalpies.", "The states at the Fermi level are averaged over about 0.1 eV.", "A label such as O1 counts that element's sites, in the structure's order.", "The formation energy is relative to Fe's fitted energy, fcc Pt and O₂'s fitted energy.", "Our list of phases has no other structure of this formula, so none was compared.", "The magnetic orders were compared without spin–orbit coupling, which is strong on Pt, and can change which is lowest.", "r²SCAN+U can choose the wrong magnetic order, or give one to a crystal that really has none."], "caution": "Some of these results are doubtful; see the notes after them.", "values": {"formation_energy_eV_per_atom": -1.042, "energy_above_hull_meV_per_atom": 30, "band_gap_eV": 0.0, "states_at_fermi_level_per_eV_per_atom": 0.22, "unenhanced_sommerfeld_coefficient_mJ_per_K2_per_mol_of_atoms": 0.53, "density_g_per_cm3": 8.14, "volume_Å3_per_atom": 10.7, "magnetic_order": "ferrimagnetic", "kind_of_order_is_decided_in_this_method": true, "net_moment_μB_per_formula_unit": 1.0, "formation_energy_with_spin_orbit_eV_per_atom": -1.062, "band_gap_with_spin_orbit_eV": 0.0, "states_at_fermi_level_with_spin_orbit_per_eV_per_atom": 0.25, "dimensions_of_bonding": 3, "is_polar": true, "nearest_neighbours_Å": {"Fe–O": 1.95, "Pt–O": 1.96}, "neighbours": {"Fe": "6 O (2 at 1.95, 2 at 1.96 and 2 at 2.06 Å) [FeO₆ octahedron, angles 75 to 103°]", "Pt": "6 O (4 at 1.96 and 2 at 2.02 Å) [PtO₆ octahedron, angles 76 to 102°]", "O1": "2 Pt at 1.96 and 2.02 Å and 1 Fe at 2.06 Å", "O2": "2 Fe at 1.95 and 1.96 Å and 1 Pt at 1.96 Å"}, "shortest_distances_of_other_pairs_Å": {"Fe–Pt": 3.02, "Fe–Fe": 3.57, "Pt–Pt": 3.57}, "lowest_mixture_of_other_formulas": [{"formula": "PtO2", "space_group": "Pnnm", "share_of_atoms": 0.5, "formation_energy_eV_per_atom": -0.724, "structure_is_from": "the Materials Project"}, {"formula": "Fe2O3", "space_group": "R-3c", "share_of_atoms": 0.417, "formation_energy_eV_per_atom": -1.703, "structure_is_from": "the Materials Project"}, {"formula": "O2", "share_of_atoms": 0.083}], "energy_above_that_mixture_meV_per_atom": 30}, "structure": {"cell": {"a": 6.414, "c": 6.243}, "sites": [["Fe", "4a", 0, 0, 0], ["Pt", "4a", 0, 0, 0.483], ["O", "8b", 0, 0.1948, 0.7369], ["O", "8b", 0, 0.1955, 0.242]], "relaxed_in": "r²SCAN+U (U = 2.5 eV on Fe)", "before_relaxation": {"source": "a calculated one from the Alexandria database", "space_group": "I4_1md", "cell": {"a": 6.488, "c": 6.293}, "sites": [["Fe", "4a", 0, 0, 0], ["Pt", "4a", 0, 0, 0.4861], ["O", "8b", 0, 0.1934, 0.7408], ["O", "8b", 0, 0.1958, 0.243]]}}, "notes_on_the_results": {"notes": ["Through its 6 O, Fe shares edges with 2 Pt, and corners with 4 Fe (Fe–O–Fe 131°) and 4 Pt. Through its 6 O, Pt shares edges with 2 Fe, and corners with 4 Fe and 4 Pt (Pt–O–Pt 128°).", "The relaxed crystal is itself among the listed phases, one from Alexandria.", "Occupations of the d shells' natural orbitals, out of 1 for each spin, with U = 2.5 eV on Fe: Fe, majority 1.00, 0.99 × 2, 0.98 × 2 and minority 0.28, 0.25, 0.12, 0.10, 0.05.", "The electrons with a U may settle in several states, and this is the lowest that a search found in this cell.", "It has no gap, as the valence and conduction bands overlap, by at least 0.33 eV.", "With spin–orbit coupling it has no gap, as the valence and conduction bands, of both spins together, overlap by at least 0.34 eV. Without it there is none, as they overlap by at least 0.33 eV. The two overlaps come from different k-points, so a change in them needn't all be the coupling's.", "The crystal comes out as a metal with its U, which suits insulators: a U favours moments, and an order of charges or orbitals that would open a gap can be missed."]}, "run_times": {"relaxation_and_ground_state": ["The learned potential PET-OMat, first guess at the structure, which DFT may not use (12 atoms): 9 s on 4 vCPUs (AMD EPYC).", "Our DFT code, r²SCAN+U single point, 16 runs (12 atoms): from 10 s (72 k-points, spin-polarised) to 26 s (6×6×6 k-mesh, spin-polarised, light settings) on 4 vCPUs (AMD EPYC), summing to 4.6 min.", "Our DFT code, r²SCAN+U single point, 8 runs (spin-polarised): from 12 s (24 atoms, 108 k-points, light settings) to 19 s (12 atoms, 9×9×9 k-mesh) on 16 vCPUs (AMD EPYC), summing to 2.2 min.", "Our DFT code, r²SCAN+U search for the lowest filling of the orbitals, 3 runs (12 atoms, 3×3×3 k-mesh, spin-polarised, light settings): 12 to 22 s each on 4 vCPUs (AMD EPYC), summing to 48 s.", "Our DFT code, r²SCAN+U relaxation, 5 runs (12 atoms, 7×7×7 k-mesh, spin-polarised): from 19 s (7 steps) to 32 s (6 steps) on 16 vCPUs (AMD EPYC), summing to 2.0 min.", "Our DFT code, r²SCAN+U single point with band energies, 4 runs (12 atoms, 9×9×9 k-mesh, spin-polarised): from 18 s (bands at 15 k-points) to 69 s (bands at 912 k-points) on 16 vCPUs (AMD EPYC), summing to 2.9 min.", "Our DFT code, r²SCAN+U single point with density of states (12 atoms, 192 k-points, 1,536-point k-mesh for the density of states, spin-polarised): 18 s on 16 vCPUs (AMD EPYC).", "Our DFT code, r²SCAN+U+SOC single point with density of states (12 atoms, 192 k-points, 1,536-point k-mesh for the density of states): 2.4 min on 16 vCPUs (AMD EPYC).", "Our DFT code, r²SCAN+U+SOC single point with band energies (12 atoms, 192 k-points, bands at 20 k-points): 2.2 min on 16 vCPUs (AMD EPYC).", "Together these used 3.6 vCPU-hours."]}}